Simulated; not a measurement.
{"property": "adsorption energy", "adsorbate": "EtSH", "adsorbate_name": "ethanethiol", "adsorbate_formula": "C2H6S", "surface": "bare monoclinic ZrO₂(-111)", "series": ["Adsorption of H2S and the thiols, RSH, on bare monoclinic ZrO₂(-111), changing the group R", "Adsorption of ethyl compounds, EtX, on bare monoclinic ZrO₂(-111), changing the head group X", "Adsorption of EtSH on bare oxides, changing the oxide", "Adsorption of EtSH on monoclinic ZrO₂(-111), changing how the surface is ended"], "definition": "The energy of the slab with one adsorbate, less those of the relaxed clean slab and the free adsorbate, so that a negative one means binding. It has no zero-point, thermal or spin–orbit term.", "method": "Plane-wave PAW DFT, with a dipole correction and Gaussian smearing of 0.01 eV, extrapolated to none. r²SCAN+rVV10 relaxed the slabs at a cutoff of 570 eV with the Γ point. rev-vdW-DF2, RPBE-D3, HSE06-D3 and ωB97M-V are self-consistent single points on those structures, at 510 eV (570 for ωB97M-V). D3 is the dftd3 library's, with zero damping for RPBE and Becke–Johnson damping for HSE06. The free adsorbate is in a box, at Γ, relaxed from a conformer that the learned potential OrbMol chose. The DFT code's cutoffs are the middle of a smooth edge, and its single points have its search for lower electronic states. The slab's runs have no spin, and that with the adsorbate was tested for a magnetic state.", "slab": "The slab was cut from the bulk crystal, with 3 trilayers, of which the lowest is held. Its back is bare and relaxed. Its cell has 72 O and 36 Zr, and one adsorbate on one side, which is 0.75 per nm².", "search": "The learned potential PET-MAD with D3 proposed poses from 80 starts and 48 further moves. DFT took a few steps in 10 trials, and went on to relax 5. The search was for the whole molecule, and didn't look for its reactions, whose products may lie much lower. Starts were put in contact, so a barrier may lie between the gas and a structure here.", "known_errors": "Against 25 measured energies of small molecules on bare MgO, TiO₂ and ZnO, r²SCAN+rVV10 passed our check. It missed them by 0.12 eV on average (20% of their mean), always binding too strongly, and changes between like cases by 0.08 eV (23%). The other methods' errors in the energies were 9% in rev-vdW-DF2, 17% in RPBE-D3, 24% in HSE06-D3 and 19% in ωB97M-V. None of those adsorbates had S, so this case counts as unchecked. In 76 adsorptions of molecules on silicon and, less often, its oxide and nitride, mostly weak ones, the mean differences from our values corrected to CCSD(T) were 8% (0.05 eV) for r²SCAN+rVV10, 10% for rev-vdW-DF2, 12% for ωB97M-V, 15% for RPBE-D3 and 17% for HSE06-D3. In 70 random cases, two searches that were at least as thorough as this one differed by over 0.05 eV in five (by up to 1.2 eV, or about 50%), and in a sixth only one of them found a minimum with the molecule whole. So a lower structure is missed in a few per cent or more. In 25 cases, 1.3 to 2 times the area moved the energy by 0.02 eV on average (1%), and 0.19 at most. In 27 cases on nine crystalline faces, a slab half as thick again moved it by 0.01 eV on average (1%) and 0.08 at most, but on rutile TiO₂(110) the thickness moved it by up to 0.3 eV (12%).", "adsorption_energy_eV": {"r²SCAN+rVV10": -1.1, "rev-vdW-DF2": -0.98, "RPBE-D3": -0.95, "HSE06-D3": -1.2, "ωB97M-V": -1.08}, "agreement": "The 5 functionals agree on the sign. They span 0.25 eV, or 23% of r²SCAN+rVV10's value.", "log10_of_the_desorption_rate_per_s": {"about": "Only an estimate, which takes the binding energy for the barrier. Its prefactor of 1e16 per second is assumed, and could be off by two or three powers of ten. Each 0.1 eV of error in the energy is about another, and r²SCAN+rVV10 mostly binds too strongly, so the true rate is probably higher, and may lie outside the range. A reaction may come first.", "150 °C": {"r²SCAN+rVV10": 3, "range_over_the_functionals": [2, 5]}, "300 °C": {"r²SCAN+rVV10": 6, "range_over_the_functionals": [5, 8]}}, "in_r²SCAN+rVV10": {"geometry": {"about": "A bond here is a distance within 0.4 Å of the sum of two covalent radii, or 0.3 Å with H.", "binding": "Its S is bonded to 1 Zr of the surface. It donates 1 hydrogen bond.", "bonds_to_the_surface": {"adsorbate S (which had bonds to 1 C and 1 H) to surface Zr (which had bonds to 6 O)": {"ang": [2.82], "bond_index_ICOBI": [0.36]}}, "hydrogen_bonds_ang": [{"adsorbate S–H···O": 1.88}], "height_of_its_lowest_S_over_the_outermost_O_ang": 1.59, "its_most_changed_bonds_free_and_adsorbed_ang": {"S–H": [[1.343, 1.373]]}, "angles_free_and_adsorbed_deg": {"at its bonded S": [[96.6], [96.3]]}, "largest_move_in_the_slab_but_for_H_ang": {"O": 0.17}, "shortest_distance_to_its_periodic_images_ang": 8.12}, "parts_of_the_energy_eV": {"straining_the_slab": 0.16, "straining_the_adsorbate": 0.05, "joining_the_two_in_those_shapes": -1.31}, "rVV10's_term_within_the_whole_eV": -0.33, "bader_charges_e": {"net_on_the_adsorbate's_atoms": 0.04, "at_its_closest_bonds_before_and_after": {"adsorbate S (which had bonds to 1 C and 1 H)": [0.0, -0.17], "surface Zr (which had bonds to 6 O)": [2.65, 2.64]}}, "dipole_of_the_free_adsorbate_debye": 1.72, "shift_of_the_vacuum_level_on_adsorption_eV": -0.31, "structure": {"about": "In Å, from the slab's nearest atom, with z along the outward normal.", "cell_ang": [[11.97, 0.0, 0.0], [-4.981, 11.115, 0.0], [0.0, 0.0, 30.0]], "adsorbate": ["C -0.02 -4.73 2.45", "C 0.21 -3.30 1.99", "S -1.35 -2.45 1.59", "H 0.93 -5.18 2.74", "H -0.68 -4.75 3.32", "H -0.45 -5.34 1.66", "H 0.71 -2.71 2.76", "H 0.86 -3.26 1.10", "H -0.78 -1.31 1.09"], "nearest_atoms_of_the_slab": ["O 0.00 0.00 0.00", "O -2.73 -0.86 -0.53", "O -0.63 -7.34 -0.01", "O -0.84 -4.76 -0.91", "O -0.08 -2.42 -1.30", "Zr 1.07 -4.24 -1.46", "Zr -2.10 -3.00 -1.07", "O 2.94 -4.64 -0.54", "Zr -1.50 0.97 -0.93", "Zr 1.15 -0.76 -1.47", "Zr -2.16 -6.46 -0.91", "O -3.31 -4.59 -0.45", "O 3.00 -0.85 -0.45", "O 2.31 -2.66 -2.16"]}}, "orbital_levels_from_the_vacuum_eV": {"about": "A thin slab's edges differ from a thick crystal's, and may be those of either face. An empty level within 1.2 eV of the vacuum is left out.", "r²SCAN+rVV10": {"clean_slab_over_the_whole_zone": {"highest_filled": -6.85, "lowest_empty": -2.74}, "free_adsorbate": {"highest_filled": -5.78}, "with_the_adsorbate_on_the_mesh": {"highest_filled": -6.58, "lowest_empty": -2.41, "shares_of_those_on_the_adsorbate": [0.01, 0.0]}}, "HSE06": {"clean_slab_over_the_whole_zone": {"highest_filled": -7.54, "lowest_empty": -2.34}, "free_adsorbate": {"highest_filled": -6.4}, "with_the_adsorbate_on_the_mesh": {"highest_filled": -7.19, "lowest_empty": -2.02, "shares_of_those_on_the_adsorbate": [0.67, 0.0]}}}, "runs_below": "They are those on the slab with its adsorbate, and any that ran out of memory. The references' had like inputs, and are left out with their warnings. The first steps were stopped after six on purpose, which the DFT code can call a failure.", "run_times": ["search for poses with the learned potential PET-MAD-S 1.6.0 and D3 (117 atoms): 1,685 s on 16 vCPUs (AMD EPYC).", "r²SCAN+rVV10 first steps from several poses in the DFT code, 3 runs (117 atoms): 284 to 569 s each on 8 vCPUs (AMD EPYC).", "r²SCAN+rVV10 relaxation, 5 runs (117 atoms): 96 to 453 s each on 8 vCPUs (AMD EPYC).", "r²SCAN+rVV10 single point, 2 runs (117 atoms): 196 to 371 s each on 8 vCPUs (AMD EPYC).", "rev-vdW-DF2 and RPBE single points (117 atoms): 55 s on 8 vCPUs (AMD EPYC).", "HSE06 single point (117 atoms): 21 s on one H200.", "ωB97M-V single point (117 atoms): 38 s on one H200."]}